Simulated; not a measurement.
{"series": "addition to dangling bonds, as the crystal changes (reaction: C₂H₄(g) → C₂H₄*; face: (001)-2×1; cover of the other sites: H; site: the two atoms of one dimer)", "what_changes": "the crystal", "about": "These values are gathered from the members' own records, and the series may have further members that aren't given here. A pair of members is compared in the methods that have both. The methods disagree on it if two put it in opposite orders, each by more than any stated margin, and it's otherwise too close to tell if one is within that margin. Signs are counted likewise. A percentage is null where the mean size is within the margin. Agreement between methods doesn't show that they're right.", "quantities": [{"quantity": "the barrier from the lowest earlier minimum on the surface to the saddle, in eV", "methods_and_checks": [{"for": ["3C-SiC, at the two atoms of one dimer (bare Si and bare Si)"], "about": "Plane-wave PAW DFT on slabs in the DFT code, with no zero-point terms. A learned potential proposed the structures, r²SCAN+rVV10 converged them, and any other method is a single point on those. This sort of step missed our check against measurements. Against the measured activation energy of acetylene's sticking on Si(001), with zero-point terms added and the lowest of our mechanisms, r²SCAN+rVV10 was 0.50 eV too low (311% of its size). On the same structures the error was 0.48 eV (302%) in HSE06-D3(BJ), 0.41 eV (255%) in rev-vdW-DF2, 0.01 eV (6%) in RPBE. An apparent activation energy of sticking is only a rough measure of the saddle's energy from the gas. RPBE has no dispersion term, so can put a state that dispersion binds, as it does a large adsorbed molecule, far too high. The methods' agreement is therefore also counted without it."}, {"for": ["Ge, at the two atoms of one dimer (bare Ge and bare Ge)", "Si, at the two atoms of one dimer (bare Si and bare Si)", "diamond, at the two atoms of one dimer (bare C and bare C)"], "about": "Plane-wave PAW DFT on slabs in the DFT code, with no zero-point terms. A learned potential proposed the structures, r²SCAN+rVV10 converged them, and any other method is a single point on those. This sort of step missed our check against measurements. Against the measured activation energy of acetylene's sticking on Si(001), with zero-point terms added and the lowest of our mechanisms, r²SCAN+rVV10 was 0.50 eV too low (311% of its size). On the same structures the error was 0.48 eV (302%) in HSE06-D3(BJ), 0.41 eV (255%) in rev-vdW-DF2, 0.01 eV (6%) in RPBE. An apparent activation energy of sticking is only a rough measure of the saddle's energy from the gas. RPBE has no dispersion term, so can put a state that dispersion binds, as it does a large adsorbed molecule, far too high. The methods' agreement is therefore also counted without it. A value “on a cluster” is a hybrid's on the slab, corrected to the named method on a cluster that is cut from it, and so isn't independent of that hybrid's."}], "members": [{"member": "3C-SiC, at the two atoms of one dimer (bare Si and bare Si)", "note": "A path with no barrier was found."}, {"member": "Ge, at the two atoms of one dimer (bare Ge and bare Ge)", "r²SCAN+rVV10": 0.27, "HSE06-D3(BJ)": 0.32, "rev-vdW-DF2": 0.29, "RPBE": 0.24, "ωB97M-V on a cluster": 0.51}, {"member": "Si, at the two atoms of one dimer (bare Si and bare Si)", "r²SCAN+rVV10": 0.07, "CCSD(T) on a cluster": 0.16, "HSE06-D3(BJ)": 0.09, "rev-vdW-DF2": 0.1, "RPBE": 0.04, "ωB97M-V on a cluster": 0.19}, {"member": "diamond, at the two atoms of one dimer (bare C and bare C)", "r²SCAN+rVV10": 1.56, "CCSD(T) on a cluster": 1.89, "HSE06-D3(BJ)": 1.65, "rev-vdW-DF2": 1.57, "RPBE": 2.11, "ωB97M-V": 1.82}], "agreement": {"margin": 0.03, "all methods but RPBE and ωB97M-V on a cluster and CCSD(T) on a cluster": {"on_each_member's_sign": {"agree": 3, "disagree": 0}, "on_each_pair's_order": {"agree": 3, "disagree": 0}}, "all methods": {"on_each_member's_sign": {"agree": 3, "disagree": 0}, "on_each_pair's_order": {"agree": 3, "disagree": 0}}, "HSE06-D3(BJ) against r²SCAN+rVV10": {"on_each_member's_sign": {"agree": 3, "disagree": 0}, "on_each_pair's_order": {"agree": 3, "disagree": 0}, "mean_difference": 0.0533, "mean_absolute_difference_as_percent_of_the_mean_size": 8.4, "mean_absolute_difference_in_changes_between_members_as_percent_of_their_mean_size": 4.7}, "rev-vdW-DF2 against r²SCAN+rVV10": {"on_each_member's_sign": {"agree": 3, "disagree": 0}, "on_each_pair's_order": {"agree": 3, "disagree": 0}, "mean_difference": 0.02, "mean_absolute_difference_as_percent_of_the_mean_size": 3.2, "mean_absolute_difference_in_changes_between_members_as_percent_of_their_mean_size": 1.3}, "RPBE against r²SCAN+rVV10": {"on_each_member's_sign": {"agree": 3, "disagree": 0}, "on_each_pair's_order": {"agree": 3, "disagree": 0}, "mean_difference": 0.163, "mean_absolute_difference_as_percent_of_the_mean_size": 32.1, "mean_absolute_difference_in_changes_between_members_as_percent_of_their_mean_size": 38.9}, "ωB97M-V on a cluster against r²SCAN+rVV10": {"on_each_member's_sign": {"agree": 2, "disagree": 0}, "on_each_pair's_order": {"agree": 1, "disagree": 0}, "mean_difference": 0.18, "mean_absolute_difference_as_percent_of_the_mean_size": 105.9, "mean_absolute_difference_in_changes_between_members_as_percent_of_their_mean_size": 60.0}, "CCSD(T) on a cluster against r²SCAN+rVV10": {"on_each_member's_sign": {"agree": 2, "disagree": 0}, "on_each_pair's_order": {"agree": 1, "disagree": 0}, "mean_difference": 0.21, "mean_absolute_difference_as_percent_of_the_mean_size": 25.8, "mean_absolute_difference_in_changes_between_members_as_percent_of_their_mean_size": 16.1}}}, {"quantity": "the largest rise on the whole way from the reactants to the products, any desorption included, in eV", "methods_and_checks": [{"for": ["3C-SiC, at the two atoms of one dimer (bare Si and bare Si)"], "about": "Plane-wave PAW DFT on slabs in the DFT code, with no zero-point terms. A learned potential proposed the structures, r²SCAN+rVV10 converged them, and any other method is a single point on those. This sort of step missed our check against measurements. Against the measured activation energy of acetylene's sticking on Si(001), with zero-point terms added and the lowest of our mechanisms, r²SCAN+rVV10 was 0.50 eV too low (311% of its size). On the same structures the error was 0.48 eV (302%) in HSE06-D3(BJ), 0.41 eV (255%) in rev-vdW-DF2, 0.01 eV (6%) in RPBE. An apparent activation energy of sticking is only a rough measure of the saddle's energy from the gas. RPBE has no dispersion term, so can put a state that dispersion binds, as it does a large adsorbed molecule, far too high. The methods' agreement is therefore also counted without it."}, {"for": ["Ge, at the two atoms of one dimer (bare Ge and bare Ge)", "Si, at the two atoms of one dimer (bare Si and bare Si)", "diamond, at the two atoms of one dimer (bare C and bare C)"], "about": "Plane-wave PAW DFT on slabs in the DFT code, with no zero-point terms. A learned potential proposed the structures, r²SCAN+rVV10 converged them, and any other method is a single point on those. This sort of step missed our check against measurements. Against the measured activation energy of acetylene's sticking on Si(001), with zero-point terms added and the lowest of our mechanisms, r²SCAN+rVV10 was 0.50 eV too low (311% of its size). On the same structures the error was 0.48 eV (302%) in HSE06-D3(BJ), 0.41 eV (255%) in rev-vdW-DF2, 0.01 eV (6%) in RPBE. An apparent activation energy of sticking is only a rough measure of the saddle's energy from the gas. RPBE has no dispersion term, so can put a state that dispersion binds, as it does a large adsorbed molecule, far too high. The methods' agreement is therefore also counted without it. A value “on a cluster” is a hybrid's on the slab, corrected to the named method on a cluster that is cut from it, and so isn't independent of that hybrid's."}], "members": [{"member": "3C-SiC, at the two atoms of one dimer (bare Si and bare Si)", "note": "A path with no barrier was found. The rise from the adsorbed complex is unknown."}, {"member": "Ge, at the two atoms of one dimer (bare Ge and bare Ge)", "r²SCAN+rVV10": 0.27, "HSE06-D3(BJ)": 0.32, "rev-vdW-DF2": 0.29, "RPBE": 0.24, "ωB97M-V on a cluster": 0.51}, {"member": "Si, at the two atoms of one dimer (bare Si and bare Si)", "r²SCAN+rVV10": 0.07, "CCSD(T) on a cluster": 0.16, "HSE06-D3(BJ)": 0.09, "rev-vdW-DF2": 0.1, "RPBE": 0.04, "ωB97M-V on a cluster": 0.19}, {"member": "diamond, at the two atoms of one dimer (bare C and bare C)", "r²SCAN+rVV10": 1.56, "CCSD(T) on a cluster": 1.89, "HSE06-D3(BJ)": 1.65, "rev-vdW-DF2": 1.57, "RPBE": 2.21, "ωB97M-V": 1.82}], "agreement": {"margin": 0.03, "all methods but RPBE and ωB97M-V on a cluster and CCSD(T) on a cluster": {"on_each_member's_sign": {"agree": 3, "disagree": 0}, "on_each_pair's_order": {"agree": 3, "disagree": 0}}, "all methods": {"on_each_member's_sign": {"agree": 3, "disagree": 0}, "on_each_pair's_order": {"agree": 3, "disagree": 0}}, "HSE06-D3(BJ) against r²SCAN+rVV10": {"on_each_member's_sign": {"agree": 3, "disagree": 0}, "on_each_pair's_order": {"agree": 3, "disagree": 0}, "mean_difference": 0.0533, "mean_absolute_difference_as_percent_of_the_mean_size": 8.4, "mean_absolute_difference_in_changes_between_members_as_percent_of_their_mean_size": 4.7}, "rev-vdW-DF2 against r²SCAN+rVV10": {"on_each_member's_sign": {"agree": 3, "disagree": 0}, "on_each_pair's_order": {"agree": 3, "disagree": 0}, "mean_difference": 0.02, "mean_absolute_difference_as_percent_of_the_mean_size": 3.2, "mean_absolute_difference_in_changes_between_members_as_percent_of_their_mean_size": 1.3}, "RPBE against r²SCAN+rVV10": {"on_each_member's_sign": {"agree": 3, "disagree": 0}, "on_each_pair's_order": {"agree": 3, "disagree": 0}, "mean_difference": 0.197, "mean_absolute_difference_as_percent_of_the_mean_size": 37.4, "mean_absolute_difference_in_changes_between_members_as_percent_of_their_mean_size": 45.6}, "ωB97M-V on a cluster against r²SCAN+rVV10": {"on_each_member's_sign": {"agree": 2, "disagree": 0}, "on_each_pair's_order": {"agree": 1, "disagree": 0}, "mean_difference": 0.18, "mean_absolute_difference_as_percent_of_the_mean_size": 105.9, "mean_absolute_difference_in_changes_between_members_as_percent_of_their_mean_size": 60.0}, "CCSD(T) on a cluster against r²SCAN+rVV10": {"on_each_member's_sign": {"agree": 2, "disagree": 0}, "on_each_pair's_order": {"agree": 1, "disagree": 0}, "mean_difference": 0.21, "mean_absolute_difference_as_percent_of_the_mean_size": 25.8, "mean_absolute_difference_in_changes_between_members_as_percent_of_their_mean_size": 16.1}}}, {"quantity": "the saddle's energy from the gas, in eV", "methods_and_checks": [{"for": ["3C-SiC, at the two atoms of one dimer (bare Si and bare Si)"], "about": "Plane-wave PAW DFT on slabs in the DFT code, with no zero-point terms. A learned potential proposed the structures, r²SCAN+rVV10 converged them, and any other method is a single point on those. This sort of step missed our check against measurements. Against the measured activation energy of acetylene's sticking on Si(001), with zero-point terms added and the lowest of our mechanisms, r²SCAN+rVV10 was 0.50 eV too low (311% of its size). On the same structures the error was 0.48 eV (302%) in HSE06-D3(BJ), 0.41 eV (255%) in rev-vdW-DF2, 0.01 eV (6%) in RPBE. An apparent activation energy of sticking is only a rough measure of the saddle's energy from the gas. RPBE has no dispersion term, so can put a state that dispersion binds, as it does a large adsorbed molecule, far too high. The methods' agreement is therefore also counted without it."}, {"for": ["Ge, at the two atoms of one dimer (bare Ge and bare Ge)", "Si, at the two atoms of one dimer (bare Si and bare Si)", "diamond, at the two atoms of one dimer (bare C and bare C)"], "about": "Plane-wave PAW DFT on slabs in the DFT code, with no zero-point terms. A learned potential proposed the structures, r²SCAN+rVV10 converged them, and any other method is a single point on those. This sort of step missed our check against measurements. Against the measured activation energy of acetylene's sticking on Si(001), with zero-point terms added and the lowest of our mechanisms, r²SCAN+rVV10 was 0.50 eV too low (311% of its size). On the same structures the error was 0.48 eV (302%) in HSE06-D3(BJ), 0.41 eV (255%) in rev-vdW-DF2, 0.01 eV (6%) in RPBE. An apparent activation energy of sticking is only a rough measure of the saddle's energy from the gas. RPBE has no dispersion term, so can put a state that dispersion binds, as it does a large adsorbed molecule, far too high. The methods' agreement is therefore also counted without it. A value “on a cluster” is a hybrid's on the slab, corrected to the named method on a cluster that is cut from it, and so isn't independent of that hybrid's."}], "members": [{"member": "3C-SiC, at the two atoms of one dimer (bare Si and bare Si)", "note": "A path with no barrier was found."}, {"member": "Ge, at the two atoms of one dimer (bare Ge and bare Ge)", "r²SCAN+rVV10": -0.41, "HSE06-D3(BJ)": -0.37, "rev-vdW-DF2": -0.28, "RPBE": 0.17, "ωB97M-V on a cluster": -0.16}, {"member": "Si, at the two atoms of one dimer (bare Si and bare Si)", "r²SCAN+rVV10": -0.6, "CCSD(T) on a cluster": -0.34, "HSE06-D3(BJ)": -0.6, "rev-vdW-DF2": -0.52, "RPBE": -0.04, "ωB97M-V on a cluster": -0.47}, {"member": "diamond, at the two atoms of one dimer (bare C and bare C)", "r²SCAN+rVV10": 1.34, "CCSD(T) on a cluster": 1.65, "HSE06-D3(BJ)": 1.42, "rev-vdW-DF2": 1.38, "RPBE": 2.21, "ωB97M-V": 1.57}], "agreement": {"margin": 0.03, "all methods but RPBE and ωB97M-V on a cluster and CCSD(T) on a cluster": {"on_each_member's_sign": {"agree": 3, "disagree": 0}, "on_each_pair's_order": {"agree": 3, "disagree": 0}}, "all methods": {"on_each_member's_sign": {"agree": 2, "disagree": 1}, "on_each_pair's_order": {"agree": 3, "disagree": 0}}, "HSE06-D3(BJ) against r²SCAN+rVV10": {"on_each_member's_sign": {"agree": 3, "disagree": 0}, "on_each_pair's_order": {"agree": 3, "disagree": 0}, "mean_difference": 0.04, "mean_absolute_difference_as_percent_of_the_mean_size": 5.1, "mean_absolute_difference_in_changes_between_members_as_percent_of_their_mean_size": 4.1}, "rev-vdW-DF2 against r²SCAN+rVV10": {"on_each_member's_sign": {"agree": 3, "disagree": 0}, "on_each_pair's_order": {"agree": 3, "disagree": 0}, "mean_difference": 0.0833, "mean_absolute_difference_as_percent_of_the_mean_size": 10.6, "mean_absolute_difference_in_changes_between_members_as_percent_of_their_mean_size": 4.6}, "RPBE against r²SCAN+rVV10": {"on_each_member's_sign": {"agree": 2, "disagree": 1}, "on_each_pair's_order": {"agree": 3, "disagree": 0}, "mean_difference": 0.67, "mean_absolute_difference_as_percent_of_the_mean_size": 85.5, "mean_absolute_difference_in_changes_between_members_as_percent_of_their_mean_size": 16.0}, "ωB97M-V on a cluster against r²SCAN+rVV10": {"on_each_member's_sign": {"agree": 2, "disagree": 0}, "on_each_pair's_order": {"agree": 1, "disagree": 0}, "mean_difference": 0.19, "mean_absolute_difference_as_percent_of_the_mean_size": 37.6, "mean_absolute_difference_in_changes_between_members_as_percent_of_their_mean_size": 63.2}, "CCSD(T) on a cluster against r²SCAN+rVV10": {"on_each_member's_sign": {"agree": 2, "disagree": 0}, "on_each_pair's_order": {"agree": 1, "disagree": 0}, "mean_difference": 0.285, "mean_absolute_difference_as_percent_of_the_mean_size": 29.4, "mean_absolute_difference_in_changes_between_members_as_percent_of_their_mean_size": 2.6}}}, {"quantity": "the adsorption energy, in eV", "methods_and_checks": [{"for": ["3C-SiC, at the two atoms of one dimer (bare Si and bare Si)"], "about": "Plane-wave PAW DFT on slabs in the DFT code, with no zero-point terms. A learned potential proposed the structures, r²SCAN+rVV10 converged them, and any other method is a single point on those. This sort of step missed our check against measurements. Against the measured activation energy of acetylene's sticking on Si(001), with zero-point terms added and the lowest of our mechanisms, r²SCAN+rVV10 was 0.50 eV too low (311% of its size). On the same structures the error was 0.48 eV (302%) in HSE06-D3(BJ), 0.41 eV (255%) in rev-vdW-DF2, 0.01 eV (6%) in RPBE. An apparent activation energy of sticking is only a rough measure of the saddle's energy from the gas. RPBE has no dispersion term, so can put a state that dispersion binds, as it does a large adsorbed molecule, far too high. The methods' agreement is therefore also counted without it."}, {"for": ["Ge, at the two atoms of one dimer (bare Ge and bare Ge)", "Si, at the two atoms of one dimer (bare Si and bare Si)", "diamond, at the two atoms of one dimer (bare C and bare C)"], "about": "Plane-wave PAW DFT on slabs in the DFT code, with no zero-point terms. A learned potential proposed the structures, r²SCAN+rVV10 converged them, and any other method is a single point on those. This sort of step missed our check against measurements. Against the measured activation energy of acetylene's sticking on Si(001), with zero-point terms added and the lowest of our mechanisms, r²SCAN+rVV10 was 0.50 eV too low (311% of its size). On the same structures the error was 0.48 eV (302%) in HSE06-D3(BJ), 0.41 eV (255%) in rev-vdW-DF2, 0.01 eV (6%) in RPBE. An apparent activation energy of sticking is only a rough measure of the saddle's energy from the gas. RPBE has no dispersion term, so can put a state that dispersion binds, as it does a large adsorbed molecule, far too high. The methods' agreement is therefore also counted without it. A value “on a cluster” is a hybrid's on the slab, corrected to the named method on a cluster that is cut from it, and so isn't independent of that hybrid's."}], "members": [{"member": "3C-SiC, at the two atoms of one dimer (bare Si and bare Si)", "note": "The gas was only found bound by one of the step's own new bonds."}, {"member": "Ge, at the two atoms of one dimer (bare Ge and bare Ge)", "r²SCAN+rVV10": -0.67, "HSE06-D3(BJ)": -0.69, "rev-vdW-DF2": -0.57, "RPBE": -0.07, "ωB97M-V on a cluster": -0.67}, {"member": "Si, at the two atoms of one dimer (bare Si and bare Si)", "r²SCAN+rVV10": -0.67, "CCSD(T) on a cluster": -0.5, "HSE06-D3(BJ)": -0.7, "rev-vdW-DF2": -0.61, "RPBE": -0.08, "ωB97M-V on a cluster": -0.66}, {"member": "diamond, at the two atoms of one dimer (bare C and bare C)", "r²SCAN+rVV10": -0.21, "CCSD(T) on a cluster": -0.24, "HSE06-D3(BJ)": -0.23, "rev-vdW-DF2": -0.19, "RPBE": 0.1, "ωB97M-V": -0.25}], "agreement": {"margin": 0.03, "all methods but RPBE and ωB97M-V on a cluster and CCSD(T) on a cluster": {"on_each_member's_sign": {"agree": 3, "disagree": 0}, "on_each_pair's_order": {"agree": 2, "disagree": 0, "too_close_to_tell": 1}}, "all methods": {"on_each_member's_sign": {"agree": 2, "disagree": 1}, "on_each_pair's_order": {"agree": 2, "disagree": 0, "too_close_to_tell": 1}}, "HSE06-D3(BJ) against r²SCAN+rVV10": {"on_each_member's_sign": {"agree": 3, "disagree": 0}, "on_each_pair's_order": {"agree": 2, "disagree": 0, "too_close_to_tell": 1}, "mean_difference": -0.0233, "mean_absolute_difference_as_percent_of_the_mean_size": 4.5, "mean_absolute_difference_in_changes_between_members_as_percent_of_their_mean_size": 2.2}, "rev-vdW-DF2 against r²SCAN+rVV10": {"on_each_member's_sign": {"agree": 3, "disagree": 0}, "on_each_pair's_order": {"agree": 2, "disagree": 0, "too_close_to_tell": 1}, "mean_difference": 0.06, "mean_absolute_difference_as_percent_of_the_mean_size": 11.6, "mean_absolute_difference_in_changes_between_members_as_percent_of_their_mean_size": 17.4}, "RPBE against r²SCAN+rVV10": {"on_each_member's_sign": {"agree": 2, "disagree": 1}, "on_each_pair's_order": {"agree": 2, "disagree": 0, "too_close_to_tell": 1}, "mean_difference": 0.5, "mean_absolute_difference_as_percent_of_the_mean_size": 96.8, "mean_absolute_difference_in_changes_between_members_as_percent_of_their_mean_size": 63.0}, "ωB97M-V on a cluster against r²SCAN+rVV10": {"on_each_member's_sign": {"agree": 2, "disagree": 0}, "on_each_pair's_order": {"agree": 0, "disagree": 0, "too_close_to_tell": 1}, "mean_difference": 0.005, "mean_absolute_difference_as_percent_of_the_mean_size": 0.7, "mean_absolute_difference_in_changes_between_members_as_percent_of_their_mean_size": null}, "CCSD(T) on a cluster against r²SCAN+rVV10": {"on_each_member's_sign": {"agree": 2, "disagree": 0}, "on_each_pair's_order": {"agree": 1, "disagree": 0}, "mean_difference": 0.07, "mean_absolute_difference_as_percent_of_the_mean_size": 22.7, "mean_absolute_difference_in_changes_between_members_as_percent_of_their_mean_size": 43.5}}}, {"quantity": "the reaction energy, in eV", "methods_and_checks": [{"for": ["3C-SiC, at the two atoms of one dimer (bare Si and bare Si)"], "about": "Plane-wave PAW DFT on slabs in the DFT code, with no zero-point terms. A learned potential proposed the structures, r²SCAN+rVV10 converged them, and any other method is a single point on those. This sort of step missed our check against measurements. Against the measured activation energy of acetylene's sticking on Si(001), with zero-point terms added and the lowest of our mechanisms, r²SCAN+rVV10 was 0.50 eV too low (311% of its size). On the same structures the error was 0.48 eV (302%) in HSE06-D3(BJ), 0.41 eV (255%) in rev-vdW-DF2, 0.01 eV (6%) in RPBE. An apparent activation energy of sticking is only a rough measure of the saddle's energy from the gas. RPBE has no dispersion term, so can put a state that dispersion binds, as it does a large adsorbed molecule, far too high. The methods' agreement is therefore also counted without it."}, {"for": ["Ge, at the two atoms of one dimer (bare Ge and bare Ge)", "Si, at the two atoms of one dimer (bare Si and bare Si)", "diamond, at the two atoms of one dimer (bare C and bare C)"], "about": "Plane-wave PAW DFT on slabs in the DFT code, with no zero-point terms. A learned potential proposed the structures, r²SCAN+rVV10 converged them, and any other method is a single point on those. This sort of step missed our check against measurements. Against the measured activation energy of acetylene's sticking on Si(001), with zero-point terms added and the lowest of our mechanisms, r²SCAN+rVV10 was 0.50 eV too low (311% of its size). On the same structures the error was 0.48 eV (302%) in HSE06-D3(BJ), 0.41 eV (255%) in rev-vdW-DF2, 0.01 eV (6%) in RPBE. An apparent activation energy of sticking is only a rough measure of the saddle's energy from the gas. RPBE has no dispersion term, so can put a state that dispersion binds, as it does a large adsorbed molecule, far too high. The methods' agreement is therefore also counted without it. A value “on a cluster” is a hybrid's on the slab, corrected to the named method on a cluster that is cut from it, and so isn't independent of that hybrid's."}], "members": [{"member": "3C-SiC, at the two atoms of one dimer (bare Si and bare Si)", "note": "Its own record lists a doubt.", "r²SCAN+rVV10": -2.89, "HSE06-D3(BJ)": -3.11, "rev-vdW-DF2": -2.56, "RPBE": -1.95}, {"member": "Ge, at the two atoms of one dimer (bare Ge and bare Ge)", "r²SCAN+rVV10": -1.55, "HSE06-D3(BJ)": -1.59, "rev-vdW-DF2": -1.15, "RPBE": -0.7, "ωB97M-V on a cluster": -1.52}, {"member": "Si, at the two atoms of one dimer (bare Si and bare Si)", "r²SCAN+rVV10": -2.42, "CCSD(T) on a cluster": -2.28, "HSE06-D3(BJ)": -2.47, "rev-vdW-DF2": -2.17, "RPBE": -1.71, "ωB97M-V on a cluster": -2.44}, {"member": "diamond, at the two atoms of one dimer (bare C and bare C)", "r²SCAN+rVV10": -3.18, "CCSD(T) on a cluster": -3.11, "HSE06-D3(BJ)": -3.39, "rev-vdW-DF2": -3.0, "RPBE": -2.15, "ωB97M-V": -3.33}], "agreement": {"margin": 0.03, "all methods but RPBE and ωB97M-V on a cluster and CCSD(T) on a cluster": {"on_each_member's_sign": {"agree": 4, "disagree": 0}, "on_each_pair's_order": {"agree": 6, "disagree": 0}}, "all methods": {"on_each_member's_sign": {"agree": 4, "disagree": 0}, "on_each_pair's_order": {"agree": 6, "disagree": 0}}, "HSE06-D3(BJ) against r²SCAN+rVV10": {"on_each_member's_sign": {"agree": 4, "disagree": 0}, "on_each_pair's_order": {"agree": 6, "disagree": 0}, "mean_difference": -0.13, "mean_absolute_difference_as_percent_of_the_mean_size": 5.2, "mean_absolute_difference_in_changes_between_members_as_percent_of_their_mean_size": 13.1}, "rev-vdW-DF2 against r²SCAN+rVV10": {"on_each_member's_sign": {"agree": 4, "disagree": 0}, "on_each_pair's_order": {"agree": 6, "disagree": 0}, "mean_difference": 0.29, "mean_absolute_difference_as_percent_of_the_mean_size": 11.6, "mean_absolute_difference_in_changes_between_members_as_percent_of_their_mean_size": 13.8}, "RPBE against r²SCAN+rVV10": {"on_each_member's_sign": {"agree": 4, "disagree": 0}, "on_each_pair's_order": {"agree": 6, "disagree": 0}, "mean_difference": 0.883, "mean_absolute_difference_as_percent_of_the_mean_size": 35.2, "mean_absolute_difference_in_changes_between_members_as_percent_of_their_mean_size": 19.6}, "ωB97M-V on a cluster against r²SCAN+rVV10": {"on_each_member's_sign": {"agree": 2, "disagree": 0}, "on_each_pair's_order": {"agree": 1, "disagree": 0}, "mean_difference": 0.005, "mean_absolute_difference_as_percent_of_the_mean_size": 1.3, "mean_absolute_difference_in_changes_between_members_as_percent_of_their_mean_size": 5.7}, "CCSD(T) on a cluster against r²SCAN+rVV10": {"on_each_member's_sign": {"agree": 2, "disagree": 0}, "on_each_pair's_order": {"agree": 1, "disagree": 0}, "mean_difference": 0.105, "mean_absolute_difference_as_percent_of_the_mean_size": 3.8, "mean_absolute_difference_in_changes_between_members_as_percent_of_their_mean_size": 9.2}}}]}